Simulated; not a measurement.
{"formula": "La3Zn4Ga4", "space_group": "Immm", "property": "relaxed structure and formation energy", "method": {"name": "r²SCAN", "program": "dft", "known_error": "On alloys and other crystals with few anions or none in our tests, it missed measured formation enthalpies by 0.05 eV per atom and volumes by 1.5% on average. Its competing phases and elements may have used one too. Put on one zero, their energies agreed within 0.13 meV per atom in nine of ten, but about one magnetic run in fifty ended in another state."}, "notes": ["A learned potential took the relaxation's first steps, and DFT finished it. No distortion of lower symmetry was looked for, except any that an order of spins or orbitals brings, so the crystal may be unstable against one.", "The hull is built from a list of measured and predicted phases of these elements, in the same method. Most of those were relaxed by a learned potential and then loosely by DFT, which in a few left the potential's cell as it was.", "The states at the Fermi level are averaged over about 0.1 eV.", "A label such as La1 counts that element's sites, in the structure's order.", "The formation energy is relative to double hcp La, hcp Zn and α-Ga.", "Our list of phases has no other structure of this formula, so none was compared."], "values": {"formation_energy_eV_per_atom": -0.601, "energy_above_hull_meV_per_atom": 18, "cohesive_energy_eV_per_atom": 3.24, "band_gap_eV": 0.0, "states_at_fermi_level_per_eV_per_atom": 0.52, "unenhanced_sommerfeld_coefficient_mJ_per_K2_per_mol_of_atoms": 1.22, "density_g_per_cm3": 6.61, "volume_Å3_per_atom": 21.84, "magnetic_order": "none", "dimensions_of_bonding": 3, "is_polar": false, "nearest_neighbours_Å": {"Zn–Ga": 2.48, "La–Ga": 3.27, "La–Zn": 3.28}, "neighbours": {"La1": "4 Zn at 3.28 Å and 8 Ga at 3.33 Å", "La2": "6 Ga (4 at 3.27 and 2 at 3.38 Å) and 8 Zn (2 at 3.29, 2 at 3.30 and 4 at 3.39 Å)", "Zn1": "4 Ga (2 at 2.58 and 2 at 2.59 Å), 4 Zn at 3.09 Å and 4 La (2 at 3.29 and 2 at 3.30 Å) [distorted cuboctahedron]", "Zn2": "3 Ga at 2.48 Å and 6 La (2 at 3.28 and 4 at 3.39 Å)", "Ga1": "2 Zn at 2.48 Å, 1 Ga at 2.53 Å and 6 La (4 at 3.33 and 2 at 3.38 Å)", "Ga2": "5 Zn (1 at 2.48, 2 at 2.58 and 2 at 2.59 Å) and 4 La at 3.27 Å"}, "lowest_mixture_of_other_formulas": [{"formula": "LaZn3Ga", "space_group": "I4mm", "share_of_atoms": 0.455, "formation_energy_eV_per_atom": -0.495, "structure_is_from": "Alexandria"}, {"formula": "LaGa2", "space_group": "P6/mmm", "share_of_atoms": 0.273, "formation_energy_eV_per_atom": -0.819, "structure_is_from": "the Materials Project"}, {"formula": "LaZnGa", "space_group": "P6_3mc", "share_of_atoms": 0.273, "formation_energy_eV_per_atom": -0.627, "structure_is_by_analogy": true}], "energy_above_that_mixture_meV_per_atom": 18}, "structure": {"cell": {"a": 4.369, "b": 4.36, "c": 25.231}, "sites": [["La", "2a", 0, 0, 0], ["La", "4j", 0.5, 0, 0.3479], ["Zn", "4i", 0, 0, 0.2503], ["Zn", "4j", 0.5, 0, 0.0967], ["Ga", "4i", 0, 0, 0.4499], ["Ga", "4j", 0.5, 0, 0.1952]], "relaxed_in": "r²SCAN", "before_relaxation": {"source": "a calculated one from the Alexandria database", "space_group": "Immm", "cell": {"a": 4.3, "b": 4.434, "c": 25.571}, "sites": [["La", "2a", 0, 0, 0], ["La", "4j", 0.5, 0, 0.3474], ["Zn", "4i", 0, 0, 0.2509], ["Zn", "4j", 0.5, 0, 0.0965], ["Ga", "4i", 0, 0, 0.45], ["Ga", "4j", 0.5, 0, 0.1945]]}}, "notes_on_the_results": {"notes": ["The relaxed crystal is itself among the listed phases, one from Alexandria.", "No lower state came from starting with parallel or opposed spins."]}, "run_times": {"relaxation_and_ground_state": ["The learned potential PET-MAD, first guess at the structure, which DFT may not use (11 atoms): 12 s on 4 vCPUs (Intel Xeon).", "r²SCAN single point, 8 runs (11 atoms): from 13 s (128 k-points, light settings) to 47 s (128 k-points, spin-polarised, light settings) on 4 vCPUs (AMD EPYC), summing to 3.8 min.", "r²SCAN single point, 4 runs (22 atoms, spin-polarised, light settings): from 19 s (64 k-points) to 28 s (120 k-points) on 16 vCPUs (AMD EPYC), summing to 92 s.", "r²SCAN relaxation (11 atoms, 144 k-points, 6 steps): 16 s on 16 vCPUs (AMD EPYC).", "r²SCAN single point with band energies (11 atoms, 200 k-points, bands at 171 k-points): 16 s on 16 vCPUs (AMD EPYC).", "Together these used 49 vCPU-minutes."]}}